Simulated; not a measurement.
{"formula": "Pd8CuAg2", "space_group": "C2/m", "property": "electric field gradients and quadrupole couplings", "method": {"name": "r²SCAN", "program": "our DFT code", "known_error": "In our tests on 74 crystals, none a known magnet or with a U, 83 quadrupole couplings lay typically 10% from the measured ones, but small ones can be far off, and in four salts with nearly degenerate d orbitals Fe's Mössbauer splittings were mostly 1.6 to 3 times too large."}, "notes": ["The gradients are for atoms at rest. Vzz is the tensor's principal value of largest size. A coupling is the size of eQVzz/h, for the isotope's tabulated quadrupole moment Q (Stone, IAEA, INDC(NDS)-0833, 2021). A site's number counts its element's sites in the structure's order.", "The gradients are those of the magnetic state, whose order, uneven filling of the orbitals or slight distortion can give a site a gradient or an asymmetry that the structure's symmetry forbids. Where it makes a site's atoms differ, the largest is given. An NQR line leaves out the hyperfine field of that order, which would split it."], "caution": "Some of these results are doubtful; see the notes after them.", "values": {"sites": {"Pd1": {"Vzz_1e21_V_per_m2": -2.18, "asymmetry": 0.56, "isotope": "105Pd", "quadrupole_coupling_size_MHz": 34.9, "highest_NQR_line_MHz": 9.91}, "Pd2": {"Vzz_1e21_V_per_m2": -2.82, "asymmetry": 0.43, "isotope": "105Pd", "quadrupole_coupling_size_MHz": 45.0, "highest_NQR_line_MHz": 13.0}, "Pd3": {"Vzz_1e21_V_per_m2": -1.79, "asymmetry": 0.76, "isotope": "105Pd", "quadrupole_coupling_size_MHz": 28.5, "highest_NQR_line_MHz": 7.84}, "Pd4": {"Vzz_1e21_V_per_m2": -2.1, "asymmetry": 0.24, "isotope": "105Pd", "quadrupole_coupling_size_MHz": 33.6, "highest_NQR_line_MHz": 9.97}, "Cu": {"Vzz_1e21_V_per_m2": 0.65, "asymmetry": 0.63, "Vzz_axis": "at 82° to its shortest bond (to Pd)", "isotope": "63Cu", "quadrupole_coupling_size_MHz": 3.48, "highest_NQR_line_MHz": 1.86}, "Ag": {"Vzz_1e21_V_per_m2": -1.01, "asymmetry": 0.05}}}, "structure": {"cell": {"a": 14.177, "b": 3.877, "c": 6.257, "beta": 105.73}, "sites": [["Pd", "4i", 0.0871, 0, 0.4437], ["Pd", "4i", 0.1789, 0, 0.9093], ["Pd", "4i", 0.3691, 0, 0.8275], ["Pd", "4i", 0.4552, 0, 0.2698], ["Cu", "2a", 0, 0, 0], ["Ag", "4i", 0.2732, 0, 0.363]], "relaxed_in": "r²SCAN", "starting_structure": "a calculated one from the Alexandria database"}, "ground_state": {"method": "r²SCAN", "program": "our DFT code", "energy_above_hull_meV_per_atom": 16, "magnetic_order": "ferromagnetic", "kind_of_order_is_decided_in_this_method": false}, "notes_on_the_results": {"notes": ["By Löwdin's projections, Cu's d orbitals hold 9.78 electrons, and dxy + dx²−y² − (dxz + dyz)/2 − dz² is +0.01, with z along the axis of Vzz. These counts move charge from anions to cations, so they compare only between sites with like neighbours, and to about 0.03 electron. A positive imbalance makes Vzz more positive, but uneven p orbitals, which aren't counted, often outweigh it.", "The gradient at Pd1, Pd2, Pd3 and Pd4 is what is left of large parts that cancel. In our repeats of gradients over 0.3 × 10²¹ V/m² that passed our other checks, our DFT code's and VASP's sizes differed by over a quarter at 3 of 36 sites of Pd and 12 of 55 of Pt.", "At Pd1, Pd2, Pd3, Pd4 and Ag, a coarser mesh of k-points may change the gradient by up to a quarter, or by 0.04 × 10²¹ V/m² where it is small.", "The remaining notes are on the crystal's structure and ground state.", "The magnetic order is undecided, since the lowest states are too close to rank with confidence. DFT often gives a metal weak moments that the real one lacks, so this one's may not be real."]}, "run_times": {"this_property": ["Our DFT code, r²SCAN single point with electric field gradients, 2 runs (11 atoms, spin-polarised): 40 s (600 k-points) and 1.8 min (1,250 k-points) on 16 vCPUs (AMD EPYC).", "Our DFT code, r²SCAN single point (11 atoms, 588 k-points, spin-polarised): 1.7 min on 16 vCPUs (AMD EPYC).", "Together these used 67 vCPU-minutes."]}}